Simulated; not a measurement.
{"formula": "Rb2BaP2O7", "space_group": "R32", "property": "Bader charges", "method": {"name": "r²SCAN, with Bader's analysis of the density", "program": "our DFT code", "known_error": "In our tests on over 100 crystals, our DFT code's and VASP's mean charges of an element differed by 0.01 e in the median, and by about 0.3 e at most, in perchlorates, where our DFT code's match a calculation with all the electrons."}, "notes": ["Sites are numbered by element in the order of the structure's list, and are given only where an element's atoms differ by 0.05 e or more.", "A Bader charge is not an oxidation state: in a salt it's usually smaller, and in an alloy it also counts how the atoms share the space.", "Our own script averages the atoms' charges, and gives any maximum of the density on a bond between two like atoms of a non-metal or metalloid to those atoms.", "The remaining notes are on the crystal's structure and ground state.", "The gap in r²SCAN is typically 20 to 30% too narrow, by our tests."], "structure": {"cell": {"a": 5.898, "c": 22.553}, "sites": [["Rb", "6c", 0, 0, 0.2016], ["Ba", "3a", 0, 0, 0], ["P", "6c", 0, 0, 0.4287], ["O", "3b", 0, 0, 0.5], ["O", "18f", 0.0498, 0.4786, 0.2544]], "relaxed_in": "r²SCAN", "starting_structure": "a calculated one from the Alexandria database"}, "values": {"mean_charges_e": {"Rb": 0.89, "Ba": 1.71, "P": 3.86, "O": -1.6}, "charges_of_unlike_sites_e": {"O1": -1.66, "O2": -1.59}, "mean_basin_volumes_Å3": {"Rb": 27.1, "Ba": 26.4, "P": 2.9, "O": 18.6}}, "ground_state": {"method": "r²SCAN", "program": "our DFT code", "energy_above_hull_meV_per_atom": 54, "magnetic_order": "none"}, "notes_on_the_results": {"notes": ["The basins leave out 4% of the cell, where the density is under 0.001 electrons per bohr³."]}, "run_times": {"this_property": ["Our DFT code, r²SCAN single point with Bader charges (12 atoms, 196 k-points): 42 s on 4 vCPUs (Intel Xeon)."]}}